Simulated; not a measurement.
{"formula": "LiAgMgCl4", "space_group": "Imma", "property": "Bader charges", "method": {"name": "r²SCAN, with Bader's analysis of the density", "program": "our DFT code", "known_error": "In our tests on over 100 crystals, our DFT code's and VASP's mean charges of an element differed by 0.01 e in the median, and by about 0.3 e at most, in perchlorates, where our DFT code's match a calculation with all the electrons."}, "notes": ["A Bader charge is not an oxidation state: in a salt it's usually smaller, and in an alloy it also counts how the atoms share the space.", "Our own script averages the atoms' charges, and gives any maximum of the density on a bond between two like atoms of a non-metal or metalloid to those atoms.", "The remaining notes are on the crystal's structure and ground state.", "r²SCAN puts Cu's and Ag's filled d levels too high, so such a compound's gap is typically 1 to 2 eV too narrow, and can close."], "values": {"mean_charges_e": {"Li": 0.92, "Ag": 0.6, "Mg": 1.74, "Cl": -0.82}, "mean_basin_volumes_Å3": {"Li": 3.8, "Ag": 23.5, "Mg": 5.6, "Cl": 30.3}}, "structure": {"cell": {"a": 7.432, "b": 7.604, "c": 10.914}, "sites": [["Li", "4c", 0.25, 0.25, 0.25], ["Ag", "4e", 0, 0.25, 0.6459], ["Mg", "4a", 0, 0, 0], ["Cl", "8h", 0, 0.0265, 0.2261], ["Cl", "8i", 0.2281, 0.25, 0.0041]], "relaxed_in": "r²SCAN", "starting_structure": "a calculated one from the Alexandria database"}, "ground_state": {"method": "r²SCAN", "program": "our DFT code", "energy_above_hull_meV_per_atom": 14, "magnetic_order": "none"}, "run_times": {"this_property": ["Our DFT code, r²SCAN single point with Bader charges (14 atoms, 5×5×5 k-mesh): 23 s on 4 vCPUs (Intel Xeon)."]}}